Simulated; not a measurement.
{"series": "A molecule breaks one of a surface atom's bonds (the etchant: NH₃; the proton's relay: none; the atom's end groups: F; the atom's bonds to the solid: 3; the kind of bond: an end group's)", "what_changes": "the surface and its site", "about": "These values are gathered from the members' own records, and the series may have further members that aren't given here. A pair of members is compared in the methods that have both. The methods disagree on it if two put it in opposite orders, each by more than any stated margin, and it's otherwise too close to tell if one is within that margin. Signs are counted likewise. A percentage is null where the mean size is within the margin. Agreement between methods doesn't show that they're right.", "quantities": [{"quantity": "the barrier from the lowest earlier minimum on the surface to the saddle, in eV", "methods_and_checks": ["Plane-wave PAW DFT on slabs in the DFT code, with no zero-point terms. A learned potential proposed the structures, r²SCAN+rVV10 converged them, and any other method is a single point on those. Where 17 saddles from the same search were set against experiments, mostly for small molecules on silicon and metals, r²SCAN+rVV10's energy from the gas was off by 0.38 eV on average (70% of their mean size), and too low in 16. Against seven measured activation energies of eliminations from silanes, halodisilanes and germanes in the gas, r²SCAN+rVV10 with zero-point terms was off by 0.18 eV on average (8%), and missed our mark on the changes between like reactions (0.28 eV off, or about 100% of their mean size). On those molecules ωB97M-V (7%) and CCSD(T) (5%) met our marks. The highest step of one atom's removal didn't predict the measured activation energies of eight whole etches of Si and SiO₂, and missed our mark. Three of those, all by halogens or their atoms, had a stage for which no path to a stable product was found, and the other five were off by 0.8 eV on average (about 80%). RPBE has no dispersion term, so can put a state that dispersion binds, as it does a large adsorbed molecule, far too high. The methods' agreement is therefore also counted without it."], "members": [{"member": "Ge(110), with one F on each top Ge atom; site 1; (*Ge)(*GeF)₂GeF; bond to F", "r²SCAN+rVV10": 0.68, "HSE06-D3(BJ)": 0.66, "rev-vdW-DF2": 0.67, "RPBE": 0.84, "ωB97M-V": 0.69}, {"member": "Ge(111), with one F on each top Ge atom; site 1; (*Ge)₃GeF; bond to F", "note": "Its own record lists a doubt. Its saddle is very loose, or another motion's.", "r²SCAN+rVV10": 0.6, "HSE06-D3(BJ)": 0.51, "rev-vdW-DF2": 0.62, "RPBE": 0.49, "ωB97M-V": 0.57}], "agreement": {"margin": 0.03, "all methods but RPBE": {"on_each_member's_sign": {"agree": 2, "disagree": 0}, "on_each_pair's_order": {"agree": 1, "disagree": 0}}, "all methods": {"on_each_member's_sign": {"agree": 2, "disagree": 0}, "on_each_pair's_order": {"agree": 1, "disagree": 0}}, "HSE06-D3(BJ) against r²SCAN+rVV10": {"on_each_member's_sign": {"agree": 2, "disagree": 0}, "on_each_pair's_order": {"agree": 1, "disagree": 0}, "mean_difference": -0.055, "mean_absolute_difference_as_percent_of_the_mean_size": 8.6, "mean_absolute_difference_in_changes_between_members_as_percent_of_their_mean_size": 87.5}, "rev-vdW-DF2 against r²SCAN+rVV10": {"on_each_member's_sign": {"agree": 2, "disagree": 0}, "on_each_pair's_order": {"agree": 1, "disagree": 0}, "mean_difference": 0.005, "mean_absolute_difference_as_percent_of_the_mean_size": 2.3, "mean_absolute_difference_in_changes_between_members_as_percent_of_their_mean_size": 37.5}, "ωB97M-V against r²SCAN+rVV10": {"on_each_member's_sign": {"agree": 2, "disagree": 0}, "on_each_pair's_order": {"agree": 1, "disagree": 0}, "mean_difference": -0.01, "mean_absolute_difference_as_percent_of_the_mean_size": 3.1, "mean_absolute_difference_in_changes_between_members_as_percent_of_their_mean_size": 50.0}, "RPBE against r²SCAN+rVV10": {"on_each_member's_sign": {"agree": 2, "disagree": 0}, "on_each_pair's_order": {"agree": 1, "disagree": 0}, "mean_difference": 0.025, "mean_absolute_difference_as_percent_of_the_mean_size": 21.1, "mean_absolute_difference_in_changes_between_members_as_percent_of_their_mean_size": 337.5}}}, {"quantity": "the largest rise on the whole way from the reactants to the products, any desorption included, in eV", "methods_and_checks": ["Plane-wave PAW DFT on slabs in the DFT code, with no zero-point terms. A learned potential proposed the structures, r²SCAN+rVV10 converged them, and any other method is a single point on those. Where 17 saddles from the same search were set against experiments, mostly for small molecules on silicon and metals, r²SCAN+rVV10's energy from the gas was off by 0.38 eV on average (70% of their mean size), and too low in 16. Against seven measured activation energies of eliminations from silanes, halodisilanes and germanes in the gas, r²SCAN+rVV10 with zero-point terms was off by 0.18 eV on average (8%), and missed our mark on the changes between like reactions (0.28 eV off, or about 100% of their mean size). On those molecules ωB97M-V (7%) and CCSD(T) (5%) met our marks. The highest step of one atom's removal didn't predict the measured activation energies of eight whole etches of Si and SiO₂, and missed our mark. Three of those, all by halogens or their atoms, had a stage for which no path to a stable product was found, and the other five were off by 0.8 eV on average (about 80%). RPBE has no dispersion term, so can put a state that dispersion binds, as it does a large adsorbed molecule, far too high. The methods' agreement is therefore also counted without it."], "members": [{"member": "Ge(110), with one F on each top Ge atom; site 1; (*Ge)(*GeF)₂GeF; bond to F", "r²SCAN+rVV10": 1.16, "HSE06-D3(BJ)": 0.95, "rev-vdW-DF2": 1.07, "RPBE": 0.84, "ωB97M-V": 1.01}, {"member": "Ge(111), with one F on each top Ge atom; site 1; (*Ge)₃GeF; bond to F", "note": "Its own record lists a doubt.", "r²SCAN+rVV10": 1.08, "HSE06-D3(BJ)": 0.86, "rev-vdW-DF2": 1.04, "RPBE": 0.55, "ωB97M-V": 0.95}], "agreement": {"margin": 0.03, "all methods but RPBE": {"on_each_member's_sign": {"agree": 2, "disagree": 0}, "on_each_pair's_order": {"agree": 0, "disagree": 0, "too_close_to_tell": 1}}, "all methods": {"on_each_member's_sign": {"agree": 2, "disagree": 0}, "on_each_pair's_order": {"agree": 0, "disagree": 0, "too_close_to_tell": 1}}, "HSE06-D3(BJ) against r²SCAN+rVV10": {"on_each_member's_sign": {"agree": 2, "disagree": 0}, "on_each_pair's_order": {"agree": 1, "disagree": 0}, "mean_difference": -0.215, "mean_absolute_difference_as_percent_of_the_mean_size": 19.2, "mean_absolute_difference_in_changes_between_members_as_percent_of_their_mean_size": 12.5}, "rev-vdW-DF2 against r²SCAN+rVV10": {"on_each_member's_sign": {"agree": 2, "disagree": 0}, "on_each_pair's_order": {"agree": 0, "disagree": 0, "too_close_to_tell": 1}, "mean_difference": -0.065, "mean_absolute_difference_as_percent_of_the_mean_size": 5.8, "mean_absolute_difference_in_changes_between_members_as_percent_of_their_mean_size": 62.5}, "ωB97M-V against r²SCAN+rVV10": {"on_each_member's_sign": {"agree": 2, "disagree": 0}, "on_each_pair's_order": {"agree": 1, "disagree": 0}, "mean_difference": -0.14, "mean_absolute_difference_as_percent_of_the_mean_size": 12.5, "mean_absolute_difference_in_changes_between_members_as_percent_of_their_mean_size": 25.0}, "RPBE against r²SCAN+rVV10": {"on_each_member's_sign": {"agree": 2, "disagree": 0}, "on_each_pair's_order": {"agree": 1, "disagree": 0}, "mean_difference": -0.425, "mean_absolute_difference_as_percent_of_the_mean_size": 37.9, "mean_absolute_difference_in_changes_between_members_as_percent_of_their_mean_size": 262.5}}}, {"quantity": "the saddle's energy from the gas, in eV", "methods_and_checks": ["Plane-wave PAW DFT on slabs in the DFT code, with no zero-point terms. A learned potential proposed the structures, r²SCAN+rVV10 converged them, and any other method is a single point on those. Where 17 saddles from the same search were set against experiments, mostly for small molecules on silicon and metals, r²SCAN+rVV10's energy from the gas was off by 0.38 eV on average (70% of their mean size), and too low in 16. Against seven measured activation energies of eliminations from silanes, halodisilanes and germanes in the gas, r²SCAN+rVV10 with zero-point terms was off by 0.18 eV on average (8%), and missed our mark on the changes between like reactions (0.28 eV off, or about 100% of their mean size). On those molecules ωB97M-V (7%) and CCSD(T) (5%) met our marks. The highest step of one atom's removal didn't predict the measured activation energies of eight whole etches of Si and SiO₂, and missed our mark. Three of those, all by halogens or their atoms, had a stage for which no path to a stable product was found, and the other five were off by 0.8 eV on average (about 80%). RPBE has no dispersion term, so can put a state that dispersion binds, as it does a large adsorbed molecule, far too high. The methods' agreement is therefore also counted without it."], "members": [{"member": "Ge(110), with one F on each top Ge atom; site 1; (*Ge)(*GeF)₂GeF; bond to F", "r²SCAN+rVV10": -0.31, "HSE06-D3(BJ)": -0.24, "rev-vdW-DF2": -0.25, "RPBE": 0.37, "ωB97M-V": -0.23}, {"member": "Ge(111), with one F on each top Ge atom; site 1; (*Ge)₃GeF; bond to F", "note": "Its own record lists a doubt. Its saddle is very loose, or another motion's.", "r²SCAN+rVV10": -0.25, "HSE06-D3(BJ)": -0.25, "rev-vdW-DF2": -0.24, "RPBE": 0.25, "ωB97M-V": -0.21}], "agreement": {"margin": 0.03, "all methods but RPBE": {"on_each_member's_sign": {"agree": 2, "disagree": 0}, "on_each_pair's_order": {"agree": 0, "disagree": 0, "too_close_to_tell": 1}}, "all methods": {"on_each_member's_sign": {"agree": 0, "disagree": 2}, "on_each_pair's_order": {"agree": 0, "disagree": 1}}, "HSE06-D3(BJ) against r²SCAN+rVV10": {"on_each_member's_sign": {"agree": 2, "disagree": 0}, "on_each_pair's_order": {"agree": 0, "disagree": 0, "too_close_to_tell": 1}, "mean_difference": 0.035, "mean_absolute_difference_as_percent_of_the_mean_size": 12.5, "mean_absolute_difference_in_changes_between_members_as_percent_of_their_mean_size": 116.7}, "rev-vdW-DF2 against r²SCAN+rVV10": {"on_each_member's_sign": {"agree": 2, "disagree": 0}, "on_each_pair's_order": {"agree": 0, "disagree": 0, "too_close_to_tell": 1}, "mean_difference": 0.035, "mean_absolute_difference_as_percent_of_the_mean_size": 12.5, "mean_absolute_difference_in_changes_between_members_as_percent_of_their_mean_size": 83.3}, "ωB97M-V against r²SCAN+rVV10": {"on_each_member's_sign": {"agree": 2, "disagree": 0}, "on_each_pair's_order": {"agree": 0, "disagree": 0, "too_close_to_tell": 1}, "mean_difference": 0.06, "mean_absolute_difference_as_percent_of_the_mean_size": 21.4, "mean_absolute_difference_in_changes_between_members_as_percent_of_their_mean_size": 66.7}, "RPBE against r²SCAN+rVV10": {"on_each_member's_sign": {"agree": 0, "disagree": 2}, "on_each_pair's_order": {"agree": 0, "disagree": 1}, "mean_difference": 0.59, "mean_absolute_difference_as_percent_of_the_mean_size": 210.7, "mean_absolute_difference_in_changes_between_members_as_percent_of_their_mean_size": 300.0}}}, {"quantity": "the adsorption energy, in eV", "methods_and_checks": ["Plane-wave PAW DFT on slabs in the DFT code, with no zero-point terms. A learned potential proposed the structures, r²SCAN+rVV10 converged them, and any other method is a single point on those. Where 17 saddles from the same search were set against experiments, mostly for small molecules on silicon and metals, r²SCAN+rVV10's energy from the gas was off by 0.38 eV on average (70% of their mean size), and too low in 16. Against seven measured activation energies of eliminations from silanes, halodisilanes and germanes in the gas, r²SCAN+rVV10 with zero-point terms was off by 0.18 eV on average (8%), and missed our mark on the changes between like reactions (0.28 eV off, or about 100% of their mean size). On those molecules ωB97M-V (7%) and CCSD(T) (5%) met our marks. The highest step of one atom's removal didn't predict the measured activation energies of eight whole etches of Si and SiO₂, and missed our mark. Three of those, all by halogens or their atoms, had a stage for which no path to a stable product was found, and the other five were off by 0.8 eV on average (about 80%). RPBE has no dispersion term, so can put a state that dispersion binds, as it does a large adsorbed molecule, far too high. The methods' agreement is therefore also counted without it."], "members": [{"member": "Ge(110), with one F on each top Ge atom; site 1; (*Ge)(*GeF)₂GeF; bond to F", "r²SCAN+rVV10": -0.99, "HSE06-D3(BJ)": -0.9, "rev-vdW-DF2": -0.92, "RPBE": -0.47, "ωB97M-V": -0.92}, {"member": "Ge(111), with one F on each top Ge atom; site 1; (*Ge)₃GeF; bond to F", "note": "Its own record lists a doubt.", "r²SCAN+rVV10": -0.85, "HSE06-D3(BJ)": -0.75, "rev-vdW-DF2": -0.83, "RPBE": -0.22, "ωB97M-V": -0.76}], "agreement": {"margin": 0.03, "all methods but RPBE": {"on_each_member's_sign": {"agree": 2, "disagree": 0}, "on_each_pair's_order": {"agree": 1, "disagree": 0}}, "all methods": {"on_each_member's_sign": {"agree": 2, "disagree": 0}, "on_each_pair's_order": {"agree": 1, "disagree": 0}}, "HSE06-D3(BJ) against r²SCAN+rVV10": {"on_each_member's_sign": {"agree": 2, "disagree": 0}, "on_each_pair's_order": {"agree": 1, "disagree": 0}, "mean_difference": 0.095, "mean_absolute_difference_as_percent_of_the_mean_size": 10.3, "mean_absolute_difference_in_changes_between_members_as_percent_of_their_mean_size": 7.1}, "rev-vdW-DF2 against r²SCAN+rVV10": {"on_each_member's_sign": {"agree": 2, "disagree": 0}, "on_each_pair's_order": {"agree": 1, "disagree": 0}, "mean_difference": 0.045, "mean_absolute_difference_as_percent_of_the_mean_size": 4.9, "mean_absolute_difference_in_changes_between_members_as_percent_of_their_mean_size": 35.7}, "ωB97M-V against r²SCAN+rVV10": {"on_each_member's_sign": {"agree": 2, "disagree": 0}, "on_each_pair's_order": {"agree": 1, "disagree": 0}, "mean_difference": 0.08, "mean_absolute_difference_as_percent_of_the_mean_size": 8.7, "mean_absolute_difference_in_changes_between_members_as_percent_of_their_mean_size": 14.3}, "RPBE against r²SCAN+rVV10": {"on_each_member's_sign": {"agree": 2, "disagree": 0}, "on_each_pair's_order": {"agree": 1, "disagree": 0}, "mean_difference": 0.575, "mean_absolute_difference_as_percent_of_the_mean_size": 62.5, "mean_absolute_difference_in_changes_between_members_as_percent_of_their_mean_size": 78.6}}}, {"quantity": "the reaction energy, in eV", "methods_and_checks": ["Plane-wave PAW DFT on slabs in the DFT code, with no zero-point terms. A learned potential proposed the structures, r²SCAN+rVV10 converged them, and any other method is a single point on those. Where 17 saddles from the same search were set against experiments, mostly for small molecules on silicon and metals, r²SCAN+rVV10's energy from the gas was off by 0.38 eV on average (70% of their mean size), and too low in 16. Against seven measured activation energies of eliminations from silanes, halodisilanes and germanes in the gas, r²SCAN+rVV10 with zero-point terms was off by 0.18 eV on average (8%), and missed our mark on the changes between like reactions (0.28 eV off, or about 100% of their mean size). On those molecules ωB97M-V (7%) and CCSD(T) (5%) met our marks. The highest step of one atom's removal didn't predict the measured activation energies of eight whole etches of Si and SiO₂, and missed our mark. Three of those, all by halogens or their atoms, had a stage for which no path to a stable product was found, and the other five were off by 0.8 eV on average (about 80%). RPBE has no dispersion term, so can put a state that dispersion binds, as it does a large adsorbed molecule, far too high. The methods' agreement is therefore also counted without it."], "members": [{"member": "Ge(110), with one F on each top Ge atom; site 1; (*Ge)(*GeF)₂GeF; bond to F", "note": "It's to the lowest product found. The path's own is +0.17 eV in r²SCAN+rVV10.", "r²SCAN+rVV10": 0.09, "HSE06-D3(BJ)": -0.03, "rev-vdW-DF2": 0.05, "RPBE": 0.21, "ωB97M-V": 0.04}, {"member": "Ge(111), with one F on each top Ge atom; site 1; (*Ge)₃GeF; bond to F", "note": "Its own record lists a doubt.", "r²SCAN+rVV10": 0.23, "HSE06-D3(BJ)": 0.11, "rev-vdW-DF2": 0.18, "RPBE": 0.31, "ωB97M-V": 0.17}], "agreement": {"margin": 0.03, "all methods but RPBE": {"on_each_member's_sign": {"agree": 1, "disagree": 0, "too_close_to_tell": 1}, "on_each_pair's_order": {"agree": 1, "disagree": 0}}, "all methods": {"on_each_member's_sign": {"agree": 1, "disagree": 0, "too_close_to_tell": 1}, "on_each_pair's_order": {"agree": 1, "disagree": 0}}, "HSE06-D3(BJ) against r²SCAN+rVV10": {"on_each_member's_sign": {"agree": 1, "disagree": 0, "too_close_to_tell": 1}, "on_each_pair's_order": {"agree": 1, "disagree": 0}, "mean_difference": -0.12, "mean_absolute_difference_as_percent_of_the_mean_size": 75.0, "mean_absolute_difference_in_changes_between_members_as_percent_of_their_mean_size": 0.0}, "rev-vdW-DF2 against r²SCAN+rVV10": {"on_each_member's_sign": {"agree": 2, "disagree": 0}, "on_each_pair's_order": {"agree": 1, "disagree": 0}, "mean_difference": -0.045, "mean_absolute_difference_as_percent_of_the_mean_size": 28.1, "mean_absolute_difference_in_changes_between_members_as_percent_of_their_mean_size": 7.1}, "ωB97M-V against r²SCAN+rVV10": {"on_each_member's_sign": {"agree": 2, "disagree": 0}, "on_each_pair's_order": {"agree": 1, "disagree": 0}, "mean_difference": -0.055, "mean_absolute_difference_as_percent_of_the_mean_size": 34.4, "mean_absolute_difference_in_changes_between_members_as_percent_of_their_mean_size": 7.1}, "RPBE against r²SCAN+rVV10": {"on_each_member's_sign": {"agree": 2, "disagree": 0}, "on_each_pair's_order": {"agree": 1, "disagree": 0}, "mean_difference": 0.1, "mean_absolute_difference_as_percent_of_the_mean_size": 62.5, "mean_absolute_difference_in_changes_between_members_as_percent_of_their_mean_size": 28.6}}}]}